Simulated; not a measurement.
{"formula": "FeScIn2O6", "space_group": "R3", "property": "effective masses", "method": {"name": "r²SCAN+U without spin–orbit coupling or phonons, as the bare bands' conductivity masses, averaged over each edge's carriers at 300 K", "program": "The DFT code and BoltzTraP2 26.3.1"}, "notes": ["A carrier's mass is the harmonic mean over directions.", "The distance to the next band is the least at one k-point, among the states within 0.1 eV of the edge.", "The masses are averaged over magnetic domains.", "Spin–orbit coupling on its heavy atoms can change the masses markedly.", "The moments are held in their order, which a real crystal may have lost at 300 K. Another order, even of nearly the same energy, can halve or double a heavy mass.", "These masses can depend strongly on the U, and with the same U two codes differed by a quarter in one of our tests. Real carriers in such a crystal may hop as small polarons, which are left out.", "The remaining notes are on the crystal's structure and ground state.", "In our tests on oxides, the gap in r²SCAN with a U missed measured ones by 0.5 eV on average, and was about as often too wide as too narrow.", "r²SCAN+U can choose the wrong magnetic order, or give one to a crystal that really has none."], "caution": "Some of these results are doubtful; see the notes after them.", "structure": {"cell": {"a": 5.354, "c": 14.276}, "sites": [["Fe", "3a", 0, 0, 0], ["Sc", "3a", 0, 0, 0.4984], ["In", "3a", 0, 0, 0.2136], ["In", "3a", 0, 0, 0.7123], ["O", "9b", 0.0159, 0.3768, 0.2695], ["O", "9b", 0.0183, 0.7146, 0.1005]], "relaxed_in": "r²SCAN+U (U = 2.5 eV on Fe)", "starting_structure": "a calculated one from the Alexandria database"}, "values": {"electron_mass_mₑ": 12, "electron_masses_by_direction_mₑ": {"in the ab plane": 11, "along c": 13}, "electron_density_of_states_mass_mₑ": 4.9, "effective_density_of_conduction_states_at_300_K_per_cm3": 2.7e+20, "distance_to_the_next_conduction_band_of_its_spin_eV": 0.01, "hole_mass_mₑ": 5.9, "hole_masses_by_direction_mₑ": {"in the ab plane": 6.2, "along c": 5.4}, "hole_density_of_states_mass_mₑ": 7.5, "effective_density_of_valence_states_at_300_K_per_cm3": 5.1e+20, "distance_to_the_next_valence_band_of_its_spin_eV": 0.02}, "ground_state": {"method": "r²SCAN+U", "program": "dft", "energy_above_hull_meV_per_atom": 55, "magnetic_order": "antiferromagnetic"}, "notes_on_the_results": {"notes": ["The magnetic cell is twice as large as the crystal's primitive cell. That folds the bands, so the next band can be the same one, brought from another wavevector."], "on_the_method": {"known_error": "We have no test on magnets or on bands as narrow as its electrons' and holes', whose masses depend strongly on the functional and the U, and whose real carriers often hop as small polarons."}}, "run_times": {"this_property": ["r²SCAN+U single point with band energies, 6 runs (20 atoms, 200 k-points, spin-polarised): from 28 s (bands at 1 k-point) to 2.1 min (bands at 320 k-points) on 16 vCPUs (AMD EPYC), summing to 8.5 min.", "BoltzTraP2, band interpolation and Boltzmann transport (20 atoms, 16 bands, 614 irreducible k-points): 12 s on 4 vCPUs (AMD EPYC).", "Together these used 2.3 vCPU-hours."]}}